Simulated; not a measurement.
{"material": "amorphous P₁O₂.₁₄N₀.₂₄ on GaN", "family": "amorphous insulators on GaN and silicon carbide", "design": {"channel": "GaN", "host": "P", "guest": "P", "share": 0.3, "nitrogen": 0.1}, "what": "one cell of amorphous P₁O₂.₁₄N₀.₂₄", "formula": "N8O73P34", "method": "Quenched from the melt with the learned potential PET-MAD, which also gave the vibrations, and relaxed with its cell in r²SCAN (our DFT code). The gap with vibrations is from one snapshot, so its difference from the gap at rest is noisy. A gap is at Γ. It passes over one filled level for every 20 anions, and up to as many empty ones that are spread over fewer than ten atoms. The optical permittivity is from r²SCAN in VASP.", "check_against_measurements": {"summary": "Barriers for holes were compared with 18 photoemission values from three groups, mostly of simple oxides on GaN. A change of insulator within one group's values was 0.63 eV off, against 1.03 eV for predicting no change, but among the metal oxides alone it was hardly better than predicting no change. Barriers for electrons failed the same check (1.6 eV off, no better than no change), and oxynitrides, the interface's own dipole and the other properties are unchecked.", "properties": {"barrier for holes": {"bar": "missed, with an error in a change of 0.63 eV, where 0.5 was allowed and predicting no change gives 1.03", "least_change_taken_as_resolved": "0.65 eV"}}, "failed": {"barrier for electrons": "an error in a change of 1.63 eV, against a bar of 0.50 and 1.60 for predicting no change"}}, "known_limit": "Against 12 measured cases on GaN and SiC, ten of this method's conduction edges were within about 0.8 eV, as often high as low. MgO's was about 3 eV too low, and that of an oxide of Al and Ti 1.5 eV too high. So a change in the barrier for electrons between insulators was no better than predicting none.", "caveats": ["By our own rule, a cell is partly crystallised if its cations' strongest Bragg peak is over half a perfect crystal's. Glassy ones have 0.15 to 0.4 of it, and some lie between.", "The hybrid's gaps of these glasses can miss those of real films by about 2 eV either way. Silica's is 9.9 eV against a measured 8.9 (Afanas'ev and Stesmans, 2000), and MgO's barriers on GaN are 2.3 eV for holes and 0.1 for electrons, against a measured 1.2 and 2.8 (Supardan and colleagues, 2019)."], "quench_ps": 14.7, "partly_crystallised": false, "density_g_cm3": 1.969, "optical_permittivity_zz": 2.088, "gap_ev": {"r2scan": 5.265, "hse06": 6.337, "dielectric_dependent_pbe0": 9.431, "dielectric_dependent_pbe0_with_vibrations": 8.826}, "cations": {"P": {"anions_around": 3.971, "median_bond_angstrom": 1.584}}, "largest_force_left_ev_angstrom": 0.076, "structure_from_learned_potential": {"lattice_angstrom": [[12.637, 0.0, 0.0], [0.0, 12.637, 0.0], [0.0, 0.0, 12.637]], "sites_fractional": [["P", 0.064, 0.8689, 0.7476], ["O", 0.7915, 0.4199, 0.3009], ["O", 0.9267, 0.5288, 0.4138], ["O", 0.7914, 0.6111, 0.2843], ["O", 0.2727, 0.4467, 0.0009], ["O", 0.7092, 0.5253, 0.9372], ["P", 0.2097, 0.2036, 0.1464], ["P", 0.1781, 0.4325, 0.6009], ["O", 0.3015, 0.5668, 0.8468], ["O", 0.3462, 0.0077, 0.714], ["O", 0.5684, 0.5149, 0.081], ["O", 0.9215, 0.1383, 0.263], ["O", 0.4438, 0.877, 0.5326], ["O", 0.6714, 0.6842, 0.7663], ["O", 0.0903, 0.3809, 0.6513], ["O", 0.0404, 0.4366, 0.0495], ["O", 0.0437, 0.1363, 0.8753], ["O", 0.9308, 0.3107, 0.1675], ["O", 0.7775, 0.0079, 0.701], ["O", 0.6948, 0.7827, 0.2791], ["P", 0.6719, 0.1926, 0.4574], ["P", 0.3414, 0.3717, 0.0764], ["O", 0.1046, 0.0023, 0.0176], ["O", 0.2493, 0.5128, 0.667], ["P", 0.9481, 0.4238, 0.1149], ["P", 0.2067, 0.5166, 0.3892], ["O", 0.1688, 0.1892, 0.0275], ["N", 0.205, 0.679, 0.1823], ["O", 0.8458, 0.3712, 0.8807], ["O", 0.3836, 0.0904, 0.4277], ["O", 0.5286, 0.5997, 0.5583], ["O", 0.0462, 0.7689, 0.6948], ["O", 0.9535, 0.9396, 0.7415], ["O", 0.4959, 0.19, 0.2872], ["P", 0.2957, 0.5668, 0.9709], ["P", 0.4548, 0.5628, 0.1256], ["O", 0.5049, 0.8431, 0.2572], ["O", 0.1011, 0.2171, 0.2111], ["O", 0.7247, 0.625, 0.4962], ["P", 0.3673, 0.3865, 0.4878], ["P", 0.6509, 0.0029, 0.7124], ["O", 0.8813, 0.7828, 0.3407], ["P", 0.871, 0.5148, 0.3157], ["O", 0.0695, 0.7449, 0.3235], ["N", 0.0154, 0.9386, 0.3806], ["O", 0.1549, 0.4589, 0.3049], ["P", 0.9809, 0.1961, 0.1843], ["P", 0.4468, 0.1817, 0.4037], ["O", 0.5483, 0.1978, 0.4792], ["O", 0.2241, 0.6383, 0.3796], ["P", 0.6757, 0.3845, 0.3342], ["P", 0.2778, 0.9272, 0.7587], ["P", 0.1634, 0.9096, 0.9525], ["P", 0.7769, 0.4188, 0.9579], ["O", 0.4361, 0.5372, 0.7113], ["P", 0.6823, 0.7806, 0.7067], ["N", 0.4636, 0.4085, 0.555], ["O", 0.7021, 0.3124, 0.4331], ["P", 0.2033, 0.7317, 0.2936], ["P", 0.802, 0.7306, 0.2633], ["P", 0.073, 0.1194, 0.984], ["O", 0.6237, 0.4609, 0.6736], ["P", 0.6133, 0.1817, 0.2426], ["O", 0.394, 0.4521, 0.157], ["O", 0.5987, 0.4671, 0.3504], ["O", 0.561, 0.7092, 0.4069], ["O", 0.3342, 0.3721, 0.7847], ["O", 0.3874, 0.2931, 0.4077], ["O", 0.189, 0.6259, 0.9893], ["N", 0.6226, 0.7809, 0.5878], ["N", 0.8896, 0.927, 0.544], ["O", 0.289, 0.812, 0.7681], ["O", 0.1518, 0.5065, 0.5021], ["O", 0.9015, 0.8727, 0.0117], ["O", 0.5129, 0.4626, 0.8937], ["O", 0.2638, 0.3514, 0.5488], ["P", 0.5802, 0.8094, 0.3349], ["O", 0.3273, 0.4788, 0.4138], ["O", 0.6513, 0.3036, 0.2408], ["O", 0.4114, 0.2954, 0.0282], ["O", 0.0756, 0.8653, 0.8732], ["O", 0.6286, 0.1255, 0.1451], ["O", 0.245, 0.9693, 0.8854], ["O", 0.6679, 0.3623, 0.9951], ["O", 0.6056, 0.0895, 0.7693], ["O", 0.6102, 0.9844, 0.5935], ["O", 0.6151, 0.8951, 0.4218], ["O", 0.8337, 0.4466, 0.069], ["O", 0.2539, 0.829, 0.3268], ["O", 0.7382, 0.1449, 0.5367], ["O", 0.249, 0.3223, 0.1467], ["O", 0.6769, 0.1375, 0.3436], ["O", 0.6353, 0.8858, 0.7591], ["P", 0.9745, 0.9943, 0.4826], ["P", 0.6196, 0.6679, 0.5131], ["O", 0.9431, 0.502, 0.2148], ["N", 0.0262, 0.7107, 0.0746], ["O", 0.151, 0.9468, 0.7105], ["N", 0.3936, 0.6114, 0.0277], ["P", 0.9453, 0.8013, 0.0903], ["O", 0.8041, 0.8138, 0.6862], ["P", 0.598, 0.4677, 0.9695], ["P", 0.8604, 0.9229, 0.6634], ["P", 0.9953, 0.8397, 0.3134], ["P", 0.1533, 0.7171, 0.0751], ["N", 0.1995, 0.8261, 0.0321], ["O", 0.9822, 0.1456, 0.0694], ["O", 0.4777, 0.6235, 0.22], ["O", 0.0145, 0.0966, 0.5149], ["P", 0.5572, 0.8863, 0.5369], ["O", 0.2803, 0.1244, 0.1879], ["O", 0.9807, 0.8736, 0.1958], ["P", 0.5225, 0.4907, 0.6294], ["P", 0.334, 0.4831, 0.7581], ["O", 0.838, 0.7439, 0.1494]]}, "structure_after_r2scan": {"lattice_angstrom": [[11.933, 0.159, -0.029], [0.159, 12.607, -0.797], [-0.029, -0.797, 13.132]], "sites_fractional": [["P", 0.0754, 0.8432, 0.7577], ["O", 0.8055, 0.4317, 0.328], ["O", 0.9374, 0.5788, 0.4063], ["O", 0.7711, 0.6161, 0.2879], ["O", 0.2819, 0.4311, 0.9826], ["O", 0.7252, 0.4901, 0.9057], ["P", 0.221, 0.2165, 0.1431], ["P", 0.1613, 0.4615, 0.5758], ["O", 0.2881, 0.5473, 0.8424], ["O", 0.3927, 0.9415, 0.7657], ["O", 0.583, 0.518, 0.0487], ["O", 0.9221, 0.1564, 0.2518], ["O", 0.4192, 0.9174, 0.5505], ["O", 0.6617, 0.7079, 0.7636], ["O", 0.0563, 0.421, 0.6043], ["O", 0.0554, 0.4238, 0.0659], ["O", 0.0574, 0.1015, 0.8796], ["O", 0.9156, 0.3186, 0.1605], ["O", 0.7922, 0.0196, 0.7108], ["O", 0.6607, 0.7856, 0.2954], ["P", 0.6855, 0.1962, 0.4528], ["P", 0.3544, 0.3695, 0.0608], ["O", 0.1039, 0.9907, 0.0273], ["O", 0.2372, 0.5233, 0.6615], ["P", 0.949, 0.4259, 0.1172], ["P", 0.2045, 0.5321, 0.3815], ["O", 0.1837, 0.1724, 0.0295], ["N", 0.1958, 0.6654, 0.1776], ["O", 0.8791, 0.328, 0.8902], ["O", 0.3904, 0.0894, 0.3966], ["O", 0.5077, 0.6156, 0.5651], ["O", 0.0518, 0.742, 0.6983], ["O", 0.9701, 0.9284, 0.7471], ["O", 0.5151, 0.1856, 0.2751], ["P", 0.2905, 0.5516, 0.961], ["P", 0.4672, 0.5695, 0.1027], ["O", 0.4636, 0.8598, 0.2984], ["O", 0.1035, 0.2407, 0.2002], ["O", 0.7083, 0.6443, 0.4967], ["P", 0.3616, 0.3949, 0.4673], ["P", 0.6597, 0.027, 0.7354], ["O", 0.8592, 0.796, 0.3437], ["P", 0.8709, 0.5365, 0.3203], ["O", 0.0546, 0.7444, 0.3188], ["N", 0.0043, 0.948, 0.3857], ["O", 0.1403, 0.4651, 0.3065], ["P", 0.9781, 0.2091, 0.1759], ["P", 0.4531, 0.1816, 0.3819], ["O", 0.5531, 0.2057, 0.4641], ["O", 0.2301, 0.6491, 0.3661], ["P", 0.6885, 0.3819, 0.3461], ["P", 0.304, 0.8745, 0.7943], ["P", 0.16, 0.8844, 0.9671], ["P", 0.7951, 0.3935, 0.9476], ["O", 0.4352, 0.5379, 0.7123], ["P", 0.6735, 0.8013, 0.7126], ["N", 0.4566, 0.4185, 0.5419], ["O", 0.7195, 0.3145, 0.437], ["P", 0.1936, 0.7322, 0.2857], ["P", 0.7745, 0.7348, 0.27], ["P", 0.0802, 0.1028, 0.9871], ["O", 0.6339, 0.4792, 0.6476], ["P", 0.6429, 0.1722, 0.2407], ["O", 0.4093, 0.4618, 0.1349], ["O", 0.5929, 0.4546, 0.3596], ["O", 0.5278, 0.7243, 0.4253], ["O", 0.3276, 0.364, 0.7361], ["O", 0.3845, 0.2925, 0.3891], ["O", 0.1725, 0.6032, 0.9878], ["N", 0.5979, 0.8022, 0.6042], ["N", 0.9057, 0.9207, 0.5555], ["O", 0.3033, 0.7583, 0.7936], ["O", 0.1587, 0.5471, 0.4959], ["O", 0.8762, 0.8567, 0.0272], ["O", 0.5135, 0.4328, 0.8731], ["O", 0.2452, 0.371, 0.5162], ["P", 0.5487, 0.8223, 0.3628], ["O", 0.3304, 0.4841, 0.397], ["O", 0.6824, 0.2936, 0.2487], ["O", 0.4284, 0.284, 0.0165], ["O", 0.0724, 0.8448, 0.8796], ["O", 0.6671, 0.1093, 0.1446], ["O", 0.2612, 0.9273, 0.9139], ["O", 0.6774, 0.3448, 0.9772], ["O", 0.6257, 0.122, 0.7997], ["O", 0.6041, 0.0074, 0.6235], ["O", 0.6025, 0.9059, 0.4505], ["O", 0.8387, 0.4518, 0.0568], ["O", 0.2393, 0.8362, 0.3165], ["O", 0.7469, 0.1498, 0.5315], ["O", 0.2584, 0.3334, 0.132], ["O", 0.6999, 0.1326, 0.3405], ["O", 0.6416, 0.9141, 0.775], ["P", 0.985, 0.9928, 0.5002], ["P", 0.5961, 0.6862, 0.5217], ["O", 0.9342, 0.5116, 0.2152], ["N", 0.002, 0.6926, 0.082], ["O", 0.1805, 0.9071, 0.7372], ["N", 0.3909, 0.6086, 0.0151], ["P", 0.9193, 0.79, 0.1013], ["O", 0.8019, 0.8206, 0.6807], ["P", 0.6065, 0.447, 0.9435], ["P", 0.8717, 0.9224, 0.6695], ["P", 0.9795, 0.8444, 0.3162], ["P", 0.136, 0.6983, 0.0783], ["N", 0.1811, 0.8055, 0.0439], ["O", 0.9818, 0.1487, 0.063], ["O", 0.5, 0.6384, 0.1937], ["O", 0.0359, 0.0897, 0.5469], ["P", 0.5391, 0.9128, 0.5616], ["O", 0.2977, 0.1505, 0.1941], ["O", 0.9613, 0.8699, 0.2045], ["P", 0.5202, 0.5036, 0.6183], ["P", 0.3265, 0.4786, 0.739], ["O", 0.8058, 0.7416, 0.1592]]}, "run_times": ["r²SCAN and HSE06 on the channel's crystal in our DFT code (4 atoms): 11 s on 16 vCPUs (Intel Xeon).", "melt, quench and vibrations of the glass with PET-MAD, 6 runs (115 atoms): 1,892 to 2,780 s each on 4 vCPUs (AMD EPYC).", "r²SCAN relaxation of the glass in our DFT code, 4 runs (115 atoms): 360 to 850 s each on 16 vCPUs (AMD EPYC, Intel Xeon).", "levels of the glass in our DFT code, once with HSE06 and twice with dielectric-dependent PBE0, 4 runs (115 atoms): 270 to 405 s each on 16 vCPUs (AMD EPYC).", "r²SCAN relaxation of the glass in our DFT code, with no result, 2 runs: 661 to 1,967 s each on 16 vCPUs (AMD EPYC).", "melt and quench of the insulator on the channel with PET-MAD, 10 runs (295 atoms): 1,335 to 2,876 s each on 16 vCPUs (AMD EPYC, Intel Xeon).", "r²SCAN relaxation of the stack in our DFT code, 10 runs (385 atoms): 845 to 1,955 s each on 16 vCPUs (Intel Xeon)."]}